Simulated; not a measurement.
{"formula": "ZnTe", "space_group": "P6_3mc", "property": "point defect", "of": {"defect": "Al on Zn's site", "site": ["Zn", "2b", "1/3", "2/3", 0.7499]}, "method": {"name": "HSE06 supercell at one k-point, with the atoms held where r²SCAN+rVV10 left them after a search in PBEsol, and corrected for its size", "program": "VASP 6.6.1, with our DFT code for the band gap and the permittivities, and pydefect 0.10.1 for the correction"}, "notes": ["Charges from +1 to −1 were calculated, in a supercell of 112 atoms whose images lie 11.4 Å apart. There, at one mean-value k-point, away from Γ, VASP relaxed 14 defect structures with PBEsol, and then, with r²SCAN+rVV10, the best at each charge that the defect held. A relaxation stops, often at its first step in the second functional, once it is predicted to gain under 4 meV more in the first or 8 meV in the second, and that gain is counted. One that runs out of steps may have up to 50 meV left. The size correction (after Kumagai and Oba) uses a static permittivity of 10.2 to 10.3 by axis. Of three sites it is on the one that is lowest at a charge of +1, by 0.01 and 0.01 eV in PBEsol. Its other charges were started only there, and on another site its levels may differ. Of the four sites that Zn has, only three were calculated.", "The remaining notes are on the crystal's structure and ground state.", "A crystal with this formula and space group has been made, but this one began from another, predicted structure, and needn't have the same arrangement of atoms.", "The gap in r²SCAN+rVV10 is typically 20 to 30% too narrow, by our tests.", "With spin–orbit coupling a gap in r²SCAN+rVV10 is usually too narrow, so it needn't be nearer the real one than the gap without."], "caution": "Some of these results are doubtful; see the notes after them.", "values": {"host_band_gap_eV": 2.33, "stable_charges": null, "transition_levels": [{"charges": "+1/-1", "above_valence_band_eV": null, "below_conduction_band_eV": null}]}, "structure": {"cell": {"a": 4.297, "c": 28.127}, "sites": [["Zn", "2a", 0, 0, 0], ["Zn", "2b", "1/3", "2/3", 0.1248], ["Zn", "2b", "1/3", "2/3", 0.3752], ["Zn", "2b", "1/3", "2/3", 0.7499], ["Te", "2a", 0, 0, 0.0936], ["Te", "2b", "1/3", "2/3", 0.2184], ["Te", "2b", "1/3", "2/3", 0.4687], ["Te", "2b", "1/3", "2/3", 0.8438]], "relaxed_in": "r²SCAN+rVV10", "starting_structure": "a guess, made by putting other elements into another crystal's structure, and relaxing or resizing it with learned potentials"}, "ground_state": {"method": "r²SCAN+rVV10", "program": "our DFT code", "energy_above_hull_meV_per_atom": 0, "magnetic_order": "none"}, "notes_on_the_results": {"notes": ["VASP then ran HSE06 on three of the defect's structures and on the perfect cell, with the atoms held. Those are the states that were stable in r²SCAN or might become so, and the hybrid hasn't tested any other charge. The valence-band top is the perfect cell's highest level, moved by r²SCAN's step from its k-point to the true top, and the gap of 2.3 eV is HSE06's by our DFT code. These values leave out spin–orbit coupling, which narrows the ground state's gap by 0.27 eV.", "As the Fermi level rises through the gap, the defect's charge seems to go from +1 to −1. (+1/−1) isn't settled: at a charge of 0, the search for a trapped electron found only one that has at most a quarter of its orbital on any one atom, and whose depth this method can't give. Whatever that state's energy, the charges +1 and −1 cross 2.14 eV above the valence-band top and 0.19 eV below the conduction-band bottom, so the donor level is at least that deep. The charge of −1 may not be stable at all, since the state at a charge of 0 may lie lower.", "Counting from the valence-band top, the study from r²SCAN+rVV10's energies, in the same gap, has (+1/−1) at 2.07 eV.", "At a charge of +1, it has 4 Te at 2.63 Å, where Zn had 4 Te at 2.64 Å. At a charge of −1, it has 5 Te at 2.77 to 3.35 Å and 2 Zn at 2.96 to 3.02 Å, where Zn had 4 Te at 2.64 Å (of which 1 Te is now 4.46 Å away), and lies 2.1 Å off the site.", "These further numbers aren't settled. By HSE06's own states, at +1, 0 and −1, (+1/0) lies 0.11 eV inside the conduction band.", "At a charge of −1 it has moved so far that it is really an interstitial beside a vacancy. Only the nearest neighbours are listed, so longer bonds may be left out.", "Another form of this crystal is 1 meV per atom lower, so this one may be unstable to a distortion that this supercell can't hold."], "on_the_method": {"known_error": "Twenty donors' levels were 0.13 eV from measured ones on average, but the eight deeper than 0.1 eV were 0.3 off and the worst 1.2."}}, "run_times": {"this_property": ["Our DFT code, r²SCAN single point, 2 runs (16 atoms): 14 s (27 k-points) and 42 s (162 k-points) on 4 vCPUs (AMD EPYC).", "Our DFT code, r²SCAN single point with band energies (16 atoms, 27 k-points, bands at 32 k-points): 18 s on 16 vCPUs (AMD EPYC).", "Our DFT code, r²SCAN single point with band energies (16 atoms, 27 k-points, bands at 3 k-points): 12 s on 4 vCPUs (AMD EPYC).", "Our DFT code, HSE06 single point with band energies (16 atoms, 27 k-points, bands at 1 k-point): 2.3 min on 16 vCPUs (Intel Xeon).", "Our DFT code, r²SCAN single point with band energies (16 atoms, 49 k-points, bands at 4 k-points): 15 s on 4 vCPUs (Intel Xeon).", "Our DFT code, r²SCAN DFPT Γ-point phonons, permittivity and Born charges with their ground state (16 atoms, 49 k-points, 200-point k-mesh for the density and further k-points of its own for the field's response): 2.6 min on 16 vCPUs (Intel Xeon).", "pydefect, finite-size charge corrections, 21 runs: 2 to 9 s each on 4 vCPUs (AMD EPYC), summing to 82 s.", "Its runs, timed or not, include those on the perfect crystal, and the semilocal search for the defect's structures."]}}